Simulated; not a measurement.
{"reaction": "Ir(dmp)3 → Ir(dmp)2 + dmp", "what": "Loss of dmp from tris(3-dimethylaminopropyl)iridium as a radical, in the gas", "ligands": {"dmp": "3-dimethylaminopropyl"}, "about": "Each species is calculated as one uncharged molecule in vacuum, in its lowest form found, whatever its form in a real solid, liquid or vapour. Molecules are chosen to fill series, and some have never been made.", "series": ["Loss of dmp from M(dmp)3 as a radical, in the gas", "Loss of X from IrX3 as a radical, in the gas"], "method": {"program": "The DFT code, in Gaussian basis sets, with all electrons and scalar relativity (X2C).", "structures": "Shapes, conformers and spins were searched with the learned potential OrbMol-v2. The lowest few of each spin were then relaxed in PBE0-D3(BJ), which also gave the harmonic vibrations. That used x2c-TZVPPall on C and H, and the energies' basis on other atoms.", "energies": "Single points on those structures, each with a search for lower electronic states, in x2c-TZVPPall (quadruple zeta from K on) with added diffuse functions, and with no counterpoise correction. Open shells are unrestricted, and so is a singlet where that lowers it. Each species has the spin that is lowest in ωB97M-V, which is the main method. ωB97M(2) is a double hybrid. Its second-order term can fail badly for a partly filled d shell, above all in the first row.", "thermal_terms": "An ideal gas at 1 bar, of rigid rotors with PBE0-D3(BJ)'s unscaled harmonic vibrations. The entropy of modes under about 100 cm⁻¹ is damped by Grimme's formula. Only one conformer counts, so entropies and free energies of floppy molecules are rough. All the methods share these terms, and the spin–orbit shift.", "charges_and_bond_orders": "Intrinsic charges and spin populations come from the DFT code's own form of intrinsic atomic orbitals, and bond orders are Wiberg–Mayer indices in similar orbitals.", "spin_orbit_coupling": "Its shift is that of self-consistent two-component PBE0, in a triple-zeta basis with spin–orbit core potentials on heavy atoms. A light degenerate radical has its first-order lowering instead, and a free F, Cl or Br atom has its hydride's shift plus that lowering (an atom's from the DFT code's built-in PBE atom)."}, "check_against_measurements": "This reaction counts as unchecked, as the check had too few cases like it. On 30 measured transition metals' bond enthalpies (nearly all to F, Cl or methyl, and none of them to Zr or Hf), ωB97M-V is off by a mean of 18 kJ/mol (4.8%), and passes the marks that were set beforehand.", "check_of_the_search": "Of 139 random reactions that were searched again, with 2.5 times the effort and other random starts, 0 of 263 species and 2 of 32 saddles came out over 4 kJ/mol lower. The largest fall in a barrier was 41 kJ/mol (13%). The reaction enthalpies moved by a mean of 0.1 kJ/mol (0.04%). That leaves out 1 whose repeat hadn't ended.", "products_less_reactants": {"enthalpy_at_298_K_kJ_per_mol": {"ωB97M-V": 290.9, "PBE0-D3(BJ)": 275.7, "r²SCAN-D4": 263.9, "ωB97M(2)": 307.6}, "agreement": "The 4 values agree on its sign. They span 44 kJ/mol, or 15% of ωB97M-V's.", "its_parts_kJ_per_mol": {"ωB97M-V electronic energy": 315.7, "spin–orbit shift": -4.1, "PBE0-D3(BJ) zero-point energy": -27.1, "heating to 298 K": 6.4}, "PBE0-D3(BJ)_entropy_at_298_K_J_per_mol_K": 257, "ωB97M-V_Gibbs_energy_at_1_bar_kJ_per_mol": {"298 K": 214, "500 K": 163, "700 K": 112}, "D3(BJ)_dispersion's_part_of_PBE0's_value_kJ_per_mol": 55.4}, "the_broken_bond_in_PBE0-D3(BJ)": {"ligand": "dmp", "binds": "by 2 of its 2 possible donor atoms", "distances_Å": {"Ir–C": 2.046, "Ir–N": 2.416}, "sum_of_those_bonds'_orders": 0.96, "ligand's_intrinsic_charge_e": -0.21, "ligand's_Bader_charge_e": -0.22, "electronic_energy_to_part_the_unrelaxed_fragments_kJ_per_mol": 450, "their_relaxation_afterwards_kJ_per_mol": {"the rest": -91, "the ligand": -58}}, "ceilings_on_the_rate": {"method": "A rough ceiling, as no path was searched: the equilibrium constant, times the rate at which the two products would rejoin if every collision of hard spheres 5 Å across did so, and at most kT/h. A barrier to rejoining, a change of spin or the need to line up makes the real rate lower, perhaps by powers of ten. It's the forward rate alone, in the high-pressure limit, so a small molecule at a reactor's pressure can be far slower, and a surface far faster. The rates aren't checked against measurements, and an error of 10 kJ/mol changes one 8-fold at 300 °C. The methods share their entropies, whose error can be tenfold too, and isn't in the spread.", "200 °C": {"log10_of_the_rate_per_s": {"ωB97M-V": -9.1, "PBE0-D3(BJ)": -7.4, "r²SCAN-D4": -6.1, "ωB97M(2)": -10.9}, "spread_across_methods_in_powers_of_ten": 4.8, "in_ωB97M-V": {"set_by": "the products' parting", "ΔH_kJ_per_mol": 292, "log10_of_the_prefactor_of_exp(−ΔH/RT)_per_s": 23.1}}, "300 °C": {"log10_of_the_rate_per_s": {"ωB97M-V": -3.5, "PBE0-D3(BJ)": -2.1, "r²SCAN-D4": -1.1, "ωB97M(2)": -5.1}, "spread_across_methods_in_powers_of_ten": 4.0, "in_ωB97M-V": {"set_by": "the products' parting", "ΔH_kJ_per_mol": 292, "log10_of_the_prefactor_of_exp(−ΔH/RT)_per_s": 23.1}}, "400 °C": {"log10_of_the_rate_per_s": {"ωB97M-V": 0.4, "PBE0-D3(BJ)": 1.5, "r²SCAN-D4": 2.5, "ωB97M(2)": -0.9}, "spread_across_methods_in_powers_of_ten": 3.4, "in_ωB97M-V": {"set_by": "the products' parting", "ΔH_kJ_per_mol": 291, "log10_of_the_prefactor_of_exp(−ΔH/RT)_per_s": 23.0}}}, "species": [{"species": "Ir(dmp)3", "name": "tris(3-dimethylaminopropyl)iridium", "formula": "C15H36IrN3", "spin": "singlet", "spins_tried": ["singlet", "triplet", "quintet"], "starts_relaxed": {"by the learned potential": 46, "by DFT, until clearly higher": 5}, "in_PBE0-D3(BJ)": {"bonds_to_the_centre": [{"ligand": "dmp", "count": 1, "binds": "by 2 of its 2 possible donor atoms", "distances_Å": {"Ir–C": 2.046, "Ir–N": 2.416}, "sum_of_those_bonds'_orders": 0.96, "ligand's_intrinsic_charge_e": -0.21}, {"ligand": "dmp", "count": 2, "binds": "by 2 of its 2 possible donor atoms", "distances_Å": {"Ir–C": 2.042, "Ir–N": 2.39}, "sum_of_those_bonds'_orders": 0.97, "ligand's_intrinsic_charge_e": -0.21}], "angles_degrees": {"C–Ir–C": [88, 89, 90], "C–Ir–N": [80, 81, 88, 89, 93, 168, 170, 171], "N–Ir–N": [97, 101, 102]}, "centre's_charge_e": {"intrinsic": 0.62, "Bader": 0.67}, "dipole_moment_D": 4.9, "highest_filled_level_eV": -4.65, "orbital_gap_eV": 4.31, "zero_point_energy_kJ_per_mol": 1338.2, "entropy_at_298_K_J_per_mol_K": 626, "strongest_harmonic_infrared_bands_[cm⁻¹,km/mol]": [[2977, 261], [2983, 244], [2995, 478], [3019, 279], [3025, 186]], "atoms_Å": "Ir 0.000 0.000 0.000; C 1.160 -1.529 -0.710; C 0.335 -2.744 -1.112; C -0.879 -2.275 -1.872; N -1.700 -1.331 -1.085; C -2.616 -0.689 -2.021; C -2.507 -2.071 -0.125; H 1.953 -1.834 -0.016; H 1.691 -1.173 -1.604; H 0.028 -3.330 -0.241; H 0.894 -3.438 -1.753; H -1.516 -3.106 -2.209; H -0.545 -1.736 -2.761; H -3.161 -1.444 -2.607; H -2.061 -0.050 -2.704; H -3.353 -0.096 -1.483; H -3.187 -2.772 -0.633; H -1.867 -2.638 0.544; H -3.103 -1.375 0.465; C 0.261 0.968 -1.779; C -0.617 2.212 -1.885; C -0.676 2.910 -0.550; N -1.174 2.017 0.516; C -0.915 2.677 1.792; C -2.620 1.866 0.398; H 0.086 0.324 -2.653; H 1.312 1.278 -1.865; H -1.632 1.959 -2.209; H -0.242 2.925 -2.629; H 0.334 3.210 -0.262; H -1.297 3.819 -0.578; H 0.155 2.769 1.957; H -1.355 2.111 2.611; H -1.361 3.682 1.801; H -2.875 1.526 -0.599; H -3.134 2.822 0.580; H -2.976 1.133 1.121; C 1.699 0.860 0.729; C 2.144 0.193 2.027; C 0.943 -0.072 2.903; N -0.047 -0.918 2.206; C -1.321 -0.820 2.908; C 0.392 -2.309 2.296; H 2.505 0.777 -0.011; H 1.590 1.940 0.909; H 2.861 0.802 2.592; H 2.656 -0.749 1.813; H 0.455 0.872 3.142; H 1.215 -0.548 3.857; H -1.207 -1.070 3.974; H -1.714 0.190 2.828; H -2.042 -1.507 2.472; H 0.511 -2.608 3.347; H -0.345 -2.964 1.837; H 1.338 -2.444 1.780"}}, {"species": "Ir(dmp)2", "name": "bis(3-dimethylaminopropyl)iridium", "formula": "C10H24IrN2", "spin": "doublet", "⟨S²⟩_in_ωB97M-V": 0.755, "spins_tried": ["doublet", "quartet"], "starts_relaxed": {"by the learned potential": 38, "by DFT, until clearly higher": 6}, "in_PBE0-D3(BJ)": {"bonds_to_the_centre": [{"ligand": "dmp", "count": 2, "binds": "by 2 of its 2 possible donor atoms", "distances_Å": {"Ir–C": 2.094, "Ir–N": 2.101}, "sum_of_those_bonds'_orders": 1.12, "ligand's_intrinsic_charge_e": -0.2}], "angles_degrees": {"C–Ir–C": [158], "C–Ir–N": [83, 97], "N–Ir–N": [179]}, "centre's_charge_e": {"intrinsic": 0.4, "Bader": 0.48}, "centre's_intrinsic_spin_population": 0.74, "dipole_moment_D": 0.34, "highest_filled_level_eV": -4.17, "orbital_gap_eV": 3.37, "zero_point_energy_kJ_per_mol": 884.5, "entropy_at_298_K_J_per_mol_K": 514, "strongest_harmonic_infrared_bands_[cm⁻¹,km/mol]": [[1490, 70], [2932, 78], [3009, 326], [3021, 312], [3050, 85]], "atoms_Å": "Ir 0.000 0.000 0.000; C -1.575 -1.271 -0.536; C -2.356 -0.662 -1.697; C -1.379 0.090 -2.568; N -0.578 1.029 -1.739; C 0.574 1.492 -2.518; C -1.402 2.198 -1.398; H -1.051 -2.176 -0.896; H -2.251 -1.604 0.258; H -3.129 0.018 -1.327; H -2.880 -1.403 -2.314; H -0.671 -0.617 -3.007; H -1.857 0.647 -3.386; H 1.151 2.195 -1.920; H 0.242 1.987 -3.441; H 1.204 0.640 -2.766; H -2.248 1.887 -0.792; H -1.762 2.688 -2.313; H -0.804 2.898 -0.822; C 0.953 1.613 0.935; C 1.300 1.243 2.374; C 1.633 -0.230 2.405; N 0.544 -1.010 1.760; C 1.022 -2.371 1.494; C -0.599 -1.098 2.680; H 0.457 2.588 0.891; H 1.890 1.717 0.358; H 2.150 1.804 2.782; H 0.457 1.450 3.040; H 2.534 -0.407 1.812; H 1.809 -0.620 3.417; H 1.340 -2.857 2.426; H 0.220 -2.949 1.040; H 1.861 -2.326 0.802; H -0.995 -0.104 2.870; H -0.289 -1.560 3.627; H -1.379 -1.698 2.221"}}, {"species": "dmp", "name": "3-dimethylaminopropyl radical", "formula": "C5H12N", "smiles": "[CH2]CCN(C)C", "spin": "doublet", "⟨S²⟩_in_ωB97M-V": 0.753}], "run_times": ["search over shapes, conformers and spins, with the learned potential OrbMol-v2, 3 runs (18 to 55 atoms): 28 to 883 s each on 4 vCPUs (AMD EPYC, Intel Xeon).", "PBE0-D3(BJ) relaxations and vibrations, in the DFT code (55 atoms): 1,733 s on 32 vCPUs (Intel Xeon).", "single points in four functionals, with PBE0's charges and bond orders, in the DFT code (55 atoms): 573 s on 32 vCPUs (AMD EPYC).", "PBE0-D3(BJ) relaxations and vibrations, in the DFT code (37 atoms): 2,360 s on 16 vCPUs (AMD EPYC).", "single points in four functionals, with PBE0's charges and bond orders, in the DFT code (37 atoms): 428 s on 16 vCPUs (AMD EPYC).", "PBE0-D3(BJ) relaxations and vibrations, in the DFT code (18 atoms): 72 s on 8 vCPUs (AMD EPYC).", "single points in four functionals, with PBE0's charges and bond orders, in the DFT code (18 atoms): 45 s on 8 vCPUs (AMD EPYC).", "PBE0 single points without and with spin–orbit coupling, in the DFT code, 2 runs (37 to 55 atoms): 70 to 242 s each on 16 vCPUs (AMD EPYC).", "PBE0 single points without and with spin–orbit coupling, in the DFT code (18 atoms): 68 s on 4 vCPUs (AMD EPYC).", "PBE0-D3(BJ) single points of the two unrelaxed fragments, in the DFT code (37 atoms): 50 s on 16 vCPUs (AMD EPYC)."]}